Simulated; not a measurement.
{"formula": "In5Te6", "space_group": "C2/m", "property": "barrier to an atom's migration", "of": {"atom": "Te", "mechanism": "interstitial", "path": "the easiest that leads in all three directions"}, "method": {"name": "r²SCAN+rVV10 in a supercell, on paths from nudged elastic bands in the learned potential PET-OMat", "program": "The DFT code, with UPET 0.3.1 and ASE 3.30 for the paths", "known_error": ""}, "notes": ["The barrier is the least energy, above the lowest form of one isolated interstitial, at which the hops that were found join into one network in three directions. The energy to make the interstitial, its binding to other defects, and zero-point motion are left out.", "The potential's own figures, the hops' lengths and the size corrections come from structures that the learned potential PET-OMat relaxed and DFT didn't. The potential was trained on PBE.", "Each energy has its own size correction, for the strain between the defect and its periodic copies, which the potential finds in a cell of 275 atoms.", "Within one search, any second potential only recalculates the energies, with no atom moved, and its figures aren't given here.", "The search follows a limited number of forms and hops, and can miss a lower path.", "Fixed settings of the search for hops, unless a run says otherwise: BFGS relaxes the defect's forms to 0.015 eV/Å or for 150 steps, whichever comes first. Each hop is first relaxed halfway along, in up to 5 of the roomiest ways past the atoms in between. Only hops that may bear on a barrier, and a few more, get a band, by one of those ways. Another way gets one only if its middle lies below that band's top, so a lower way can be missed. A band starts with 5 to 9 images between its ends, and has springs of 1 eV/Å² and the improved tangent. FIRE moves it to 0.3 eV/Å or for 25 steps, and then, with its top image climbing and looser limits for the others, to 0.04 eV/Å or for 80 steps. A band that passes a resting place is split there. A top image that hasn't settled is then moved on its own, by BFGS. A hop is given up if its ends relax to other places, if over 0.12 eV/Å is left on its top image, or if an atom jumps over 2.2 Å between images. In a larger cell BFGS relaxes each form and saddle to 0.01 eV/Å or for 110 steps, with a saddle kept from moving along its unstable mode, or along its band if none is found. It counts as lost there if its fastest atom's distance to one of its 4 nearest neighbours changes by over 0.3 Å. Any band still running 120 minutes into the search is stopped, and so is any relaxation at 180 minutes.", "Fixed settings of the denser bands in PET-OMat: up to 12 hops that still have no saddle, and may decide the easiest path or the barrier that was asked for, get such bands from two starts, and keep the lower. Those have 7 to 35 images between their ends, whatever number the run has set, and springs of 5 eV/Å². FIRE moves them whole for up to 250 steps, and only then do their top images climb, by BFGS. They are given up 220 minutes into the search, and in this potential the search's other two limits on time are 180 minutes longer than usual.", "Fixed settings of DFT's correction of a hop: it takes up to 10 quasi-Newton steps, which start from the potential's force constants and move no atom over 0.2 Å. They end once the next is predicted to change the energy by under 0.02 eV, or 0.06 after the last that is allowed, and that change is added. A saddle whose first forces reach 0.15 eV/Å (rms) is also tested by a step off it, if any step is left.", "The values leave out spin–orbit coupling."], "caution": "Some of these results are doubtful; see the notes after them.", "structure": {"cell": {"a": 7.425, "b": 12.85, "c": 7.451, "beta": 109.83}, "sites": [["In", "2a", 0, 0, 0], ["In", "4g", 0, 0.3232, 0], ["In", "4h", 0, 0.1628, 0.5], ["Te", "4i", 0.2534, 0, 0.7567], ["Te", "8j", 0.2461, 0.3357, 0.746]], "relaxed_in": "r²SCAN+rVV10", "starting_structure": "a calculated one from the Alexandria database"}, "values": {"barrier_in_all_three_directions_eV": 1.27, "hops_calculated_in_DFT": [{"between": "form A and form B", "atoms_move_in_step": false, "atoms_move_by_Å": [3.68, 2.97], "saddle_above_the_lowest_form_eV": 1.27}, {"between": "form A and form B", "atoms_move_by_Å": [2.97, 2.16], "saddle_above_the_lowest_form_eV": 1.27}, {"between": "form A and form B", "atoms_move_by_Å": [3.37, 3.07], "saddle_above_the_lowest_form_eV": 1.27}, {"between": "form B and form B", "length_Å": 3.56, "direction": "in the ac plane", "saddle_above_the_lowest_form_eV": 1.5}], "energy_above_the_lowest_form_eV": {"form A": 0.0, "form B": 1.26}, "neighbours_of_the_atom_that_moves_farthest": {"at_the_limiting_saddle": "2 In at 2.91 to 3.04 Å and 1 Te at 2.83 Å", "nearest_other_atom_there": "Te at 3.48 Å", "nearest_In_there_had_they_not_moved": "3.01 to 3.08 Å"}, "size_correction_in_the_barrier_eV": -0.03, "by_the_learned_potential_alone": {"barrier_in_all_three_directions_eV": 1.3, "energies_along_the_limiting_hop_without_size_correction_eV": [0.0, 0.18, 0.68, 1.18, 1.33, 1.28, 1.23], "limiting_hop_bows_by_Å": 0.4}}, "ground_state": {"method": "r²SCAN+rVV10", "program": "dft", "energy_above_hull_meV_per_atom": 26, "magnetic_order": "none"}, "notes_on_the_results": {"notes": ["The supercell has 55 atoms and repeats every 12.2 Å, with the crystal's lattice held. The interstitial is neutral, since the crystal is a metal. PET-MAD was tried first, but didn't reach the saddle of a hop that might decide the barrier.", "As the potential relaxes it, without DFT, the interstitial can rest in several forms. Form A is at (0.50, 0.00, 0.50), with 12 In at 4.27 to 4.44 Å and 6 Te at 3.13 Å. Form B, which is 1.22 eV higher, is at (0.24, 0.27, 0.01), with 2 In at 2.78 to 2.86 Å and 3 Te at 2.96 to 3.45 Å.", "As the potential relaxes it, form B has equivalent places 0.6 Å apart, which the search counts as one. No saddle was sought for the step between them, so if the path needs that step, the barrier may be higher.", "On the potential's interstitial and saddle, r²SCAN+rVV10 found forces of 0.11 eV/Å (rms). Relaxing them in r²SCAN+rVV10 moved atoms by up to 0.20 Å. That took 2 steps for the interstitial and 1 step for the saddle.", "Of 6 candidate hops, the potential has a finished band for 5. With no correction for the cell's size, it has the limiting hop's top at 1.33 eV. The lowest hop that this calculation left to the potential is one from form B to form B, in which 2 atoms move together, by 3.68 and 2.16 Å, with its top at 1.60 eV. Those with no finished band include one from form B to form B, in which 2 atoms move, by 4.01 and 3.37 Å, whose roughly relaxed middle lies at 1.38 eV (though its saddle is probably over 1.42).", "The easiest path takes 1.27 eV, by a calculation that rests partly on structures which only the potential relaxed."]}, "run_times": {"this_property": ["The learned potential PET-MAD, relaxations and nudged elastic bands for an interstitial's hops, then single points of the smaller cell in PET-OMat (56 atoms, at least 30 paths, minima and saddles relaxed again with 276 atoms): 92 min on 16 vCPUs (AMD EPYC).", "The learned potential PET-OMat, relaxations and nudged elastic bands for an interstitial's hops, then single points of the smaller cell in PET-MAD (56 atoms, at least 5 paths, minima and saddles relaxed again with 276 atoms): 11 min on 16 vCPUs (AMD EPYC).", "The learned potential PET-OMat, finite-difference Hessian to precondition DFT's steps, 6 runs (56 atoms): 23 to 39 s each on 4 vCPUs (AMD EPYC), summing to 3.0 min.", "r²SCAN+rVV10 single point, 16 runs (56 atoms, 48 k-points): 60 s to 3.1 min each on 16 vCPUs, summing to 35 min.", "Together these used 37 vCPU-hours."]}}